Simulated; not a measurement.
{"formula": "LiBi3S5", "space_group": "C2/m", "property": "Bader charges", "method": {"name": "r²SCAN, with Bader's analysis of the density", "program": "our DFT code", "known_error": "In our tests on over 100 crystals, our DFT code's and VASP's mean charges of an element differed by 0.01 e in the median, and by about 0.3 e at most, in perchlorates, where our DFT code's match a calculation with all the electrons."}, "notes": ["Sites are numbered by element in the order of the structure's list, and are given only where an element's atoms differ by 0.05 e or more.", "A Bader charge is not an oxidation state: in a salt it's usually smaller, and in an alloy it also counts how the atoms share the space.", "Our own script averages the atoms' charges, and gives any maximum of the density on a bond between two like atoms of a non-metal or metalloid to those atoms.", "The values leave out spin–orbit coupling.", "The remaining notes are on the crystal's structure and ground state.", "Without spin–orbit coupling, the gap in r²SCAN of a compound of Pb, Bi or Po can be far wider than the real one, as it is in PbTe and Bi₂Te₃.", "With spin–orbit coupling a gap in r²SCAN is usually too narrow, so it needn't be nearer the real one than the gap without."], "values": {"mean_charges_e": {"Li": 0.91, "Bi": 1.36, "S": -1.0}, "charges_of_unlike_sites_e": {"S1": -0.98, "S2": -1.08, "S3": -0.9, "S4": -0.97, "S5": -1.07}, "mean_basin_volumes_Å3": {"Li": 4.0, "Bi": 22.6, "S": 29.6}}, "structure": {"cell": {"a": 13.141, "b": 4.006, "c": 16.744, "beta": 94.5}, "sites": [["Li", "2a", 0, 0, 0], ["Li", "2d", 0, 0.5, 0.5], ["Bi", "4i", 0.0223, 0, 0.2814], ["Bi", "4i", 0.2395, 0, 0.6061], ["Bi", "4i", 0.2816, 0, 0.1054], ["S", "4i", 0.0725, 0, 0.8645], ["S", "4i", 0.1313, 0, 0.4477], ["S", "4i", 0.3447, 0, 0.7547], ["S", "4i", 0.3535, 0, 0.9666], ["S", "4i", 0.3995, 0, 0.3553]], "relaxed_in": "r²SCAN", "starting_structure": "a calculated one from the Open Quantum Materials Database"}, "ground_state": {"method": "r²SCAN", "program": "our DFT code", "energy_above_hull_meV_per_atom": 0, "magnetic_order": "none"}, "run_times": {"this_property": ["Our DFT code, r²SCAN single point with Bader charges (18 atoms, 108 k-points): 15 s on 16 vCPUs (Intel Xeon)."]}}